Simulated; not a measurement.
{"formula": "Rb2PoI6", "space_group": "I4/m", "property": "refractive index and optical absorption", "method": {"name": "r²SCAN with spin–orbit coupling, by independent particles, with the shift that would give HSE06's gap without the coupling, and without excitons, local fields or phonons", "program": "dft", "known_error": "In our tests it missed 15 measured gaps of compounds of Tl, Pb or Bi by 0.4 eV on average, mostly too low, and eight refractive indices were 4% too high."}, "notes": ["Each transition is smeared by 0.1 eV, which limits how well an onset is placed.", "The remaining notes are on the crystal's structure and ground state.", "Nearly all the compounds of Po from which the hull is built are copies of like elements' compounds, so a missing competing phase is likelier than usual.", "Without spin–orbit coupling, the gap in r²SCAN+rVV10 of a compound of Pb, Bi or Po can be far wider than the real one, as it is in PbTe and Bi₂Te₃.", "With spin–orbit coupling a gap in r²SCAN+rVV10 is usually too narrow, so it needn't be nearer the real one than the gap without."], "values": {"refractive_index_at_long_wavelengths": 2.53, "electronic_permittivity": 6.38, "refractive_index_at_589_nm": 3.44, "refractive_index_at_589_nm_by_polarisation": {"across c": 3.47, "along c": 3.49}, "birefringence_at_long_wavelengths": 0.103, "birefringence_at_589_nm": 0.027, "abbe_number": null, "onset_of_direct_absorption_at_1_per_μm_eV": 1.74, "onset_above_band_gap_eV": 0.14, "onset_of_direct_absorption_at_10_per_μm_eV": 1.91, "direct_absorption_at_589_nm_per_μm": 36, "efficiency_of_an_ideal_solar_cell_0.5_μm_thick_by_direct_absorption_percent": 25.5}, "structure": {"cell": {"a": 8.006, "c": 12.275}, "sites": [["Rb", "4d", 0, 0.5, 0.25], ["Po", "2a", 0, 0, 0], ["I", "4e", 0, 0, 0.2453], ["I", "8h", 0.2027, 0.3154, 0]], "relaxed_in": "r²SCAN+rVV10", "starting_structure": "a guess, made by putting other elements into another crystal's structure, with its cell estimated from like compounds, by learned potentials and a fit to DFT's volumes"}, "ground_state": {"method": "r²SCAN+rVV10", "program": "dft", "energy_above_hull_meV_per_atom": 0, "magnetic_order": "none"}, "notes_on_the_results": {"notes": ["Every transition is moved up by 0.44 eV, which without the coupling would make the least direct gap 2.62 eV, as in HSE06. The coupling narrows r²SCAN's least direct gap by 0.88 eV, to 1.30 eV, which the shift makes 1.74 eV. It narrows r²SCAN's band gap by 0.84 eV, and the same change turns the 2.44 eV in HSE06 into 1.60 eV.", "Up to 9 eV, the mean ε₂, smoothed by 0.1 eV, has peaks of 9.5 at 2.1 eV, 6.9 at 3.6 eV, 1.6 at 5.8 eV and 5.9 at 7.5 eV.", "Light of 589 nm lies above the direct gap, so the index there is the real part of a complex one, which we haven't tested and which can change fast with the wavelength. The mean index doesn't rise from 656 nm to 486, where it is 3.61 and 2.19, so it has no Abbe number.", "Sunlight (AM1.5G) offers 25.5 mA/cm² above the band gap of 1.60 eV, of which a film 500 nm thick on a mirror, with no reflection at its front, absorbs 21.3 by direct transitions. With only the radiative loss of a perfect absorber with that gap, a film's efficiency would be 25.5%.", "Without the coupling, by the same functional and shift, absorption would reach 1 per μm at 2.62 eV, which is 0.18 eV above its band gap of 2.44 eV; the index at 589 nm would be 2.75; a film's efficiency would be 9.4%."]}, "run_times": {"this_property": ["r²SCAN single point, 2 runs (9 atoms): 5 s (3×3×3 k-mesh) and 11 s (5×5×5 k-mesh) on 4 vCPUs (AMD EPYC).", "r²SCAN single point with band energies, 4 runs (9 atoms, 3×3×3 k-mesh): from 8 s (bands at 15 k-points) to 17 s (bands at 52 k-points) on 4 vCPUs (AMD EPYC), summing to 48 s.", "HSE06 single point with band energies (9 atoms, 3×3×3 k-mesh, bands at 5 k-points): 17 s on 16 vCPUs (AMD EPYC).", "r²SCAN+SOC single point with band energies (9 atoms, 3×3×3 k-mesh, with a search for the band edges over many further k-points): 2.8 min on 16 vCPUs (AMD EPYC).", "r²SCAN+SOC single point with independent-particle optics (9 atoms, 4×4×4 k-mesh, 12×12×12 k-mesh for the optics, 130 empty bands): 34 min on 32 vCPUs (Intel Xeon).", "r²SCAN single point with independent-particle optics (9 atoms, 4×4×4 k-mesh, 12×12×12 k-mesh for the optics, 65 empty bands): 3.7 min on 16 vCPUs (Intel Xeon).", "r²SCAN single point with independent-particle optics (9 atoms, 4×4×4 k-mesh, 65 empty bands, k·p interpolation between the k-points): 7.3 min on 4 vCPUs (Intel Xeon).", "Together these used 20 vCPU-hours."]}}